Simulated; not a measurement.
{"formula": "Mo", "space_group": "Im-3m", "property": "sound speeds, the Debye temperature, and rough estimates of the thermal conductivity", "method": {"name": "Christoffel's equation for sound, starting from the crystal as relaxed in OFR2", "program": "VASP 6.6.1", "run_in": "OFR2", "by_quantity": ["Debye temperature, longitudinal speed of sound, transverse speed of sound: OFR2, from the elastic constants"], "in_general": "The elastic constants, from strained cells in the ground state's own method, give the speeds and the Debye temperature. Cahill's model gives the conductivity of a glass, and Slack's formula a rough one for the crystal, with no scattering calculated and the anharmonicity guessed from Poisson's ratio. In our test on 51 measured crystals, with r²SCAN's elastic constants, Slack's was typically off by a factor of 2.6, either way. The ground state's own program gives the stresses. Our own scripts fit the elastic constants to them, and apply the published formulas."}, "structure": {"cell": {"a": 3.137}, "sites": [["Mo", "2a", 0, 0, 0]], "relaxed_in": "OFR2", "starting_structure": "a measured one from the Crystallography Open Database"}, "values": {"longitudinal_sound_speed_of_a_polycrystal_in_km/s": 6.57, "shear_sound_speed_of_a_polycrystal_in_km/s": 3.48, "Debye_mean_of_the_sound_speeds_in_km/s": 3.88, "highest_sound_speed_in_any_direction_in_km/s": 6.9, "lowest_sound_speed_in_any_direction_in_km/s": 3.21, "acoustic_impedance_of_a_polycrystal_in_MRayl": 67.8, "Debye_temperature_from_the_elastic_constants_in_K": 464, "least_lattice_thermal_conductivity_at_300_K_by_Cahill's_model_in_W/(m_K)": 1.03, "lattice_thermal_conductivity_at_300_K_by_Slack's_formula_in_W/(m_K)": null}, "notes_on_the_results": {"notes": ["Sound, from the elastic constants by VASP's OFR2: in a polycrystal 6.57 km/s lengthwise and 3.48 in shear, from a bulk modulus of 278 GPa, a shear modulus of 125 GPa and a density of 10.32 g/cm³. Its acoustic impedance is 67.8 MRayl.", "The three waves' speeds in km/s are 6.90, 3.21 and 3.21 along a. Over all directions they range from 3.21 to 6.90.", "Debye temperature: 464 K, from a mean speed of 3.88 km/s, which is over the single crystal's directions and weights the slowest waves most.", "Cahill's model gives 1.03 W/(m K) at 300 K for the conductivity that its lattice would have as a glass, which is roughly the least that it could have.", "In OFR2 it is a metal, whose electrons carry and scatter heat, so Slack's estimate is left out."]}, "run_times": {"this_calculation": ["The learned potential PET-OMat, finite-difference Hessian to precondition DFT's relaxation, 2 runs (1 atom): 1 to 2 s each on 4 vCPUs (AMD EPYC).", "VASP, OFR2 relaxation in a fixed cell for the elastic constants, 2 runs (1 atom, 30×30×30 k-mesh, 1 step): 2.4 to 2.9 min each on 16 vCPUs (AMD EPYC).", "Together these used 86 vCPU-minutes."]}}